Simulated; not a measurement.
{"formula": "Tl3PrY2Te6", "space_group": "C2/m", "property": "relaxed structure and formation energy", "method": {"name": "r²SCAN+rVV10", "program": "our DFT code"}, "notes": ["A learned potential took the relaxation's first steps, and DFT finished it. No distortion of lower symmetry was looked for, except any that an order of spins or orbitals brings, so the crystal may be unstable against one.", "The values with spin–orbit coupling rest on a further run, with no atom moved. All the others leave it out. In our tests on six compounds, our DFT code and VASP differed by 0.01 eV per atom on average in the coupling's effect on the formation energy.", "The hull is built from a list of measured and predicted phases of these elements, in the same method. Most of those were relaxed by a learned potential and then loosely by DFT, which in a few left the potential's cell as it was.", "A label such as Tl1 counts that element's sites, in the structure's order.", "Our list of phases has no other structure of this formula, so none was compared.", "Pr is calculated as trivalent, with its 4f electrons held in the core, so their moment and levels are left out. Its PAW file is pslibrary's, regenerated with an added f projector that was set by agreement with VASP.", "Holding 4f in the core leaves false steps in formation energy from one lanthanide to the next. The energy above the hull mostly cancels these steps. A frozen 4f shell overstates the lanthanides' contraction. In our r²SCAN tests against measured cells, insulators' volumes were typically 2% too large with Pr or Nd and 1 to 2% too small with Dy to Tm, against 0.5% too large with Y, La or Lu.", "Without spin–orbit coupling, a narrow gap in r²SCAN+rVV10 of a compound of Sb, Te, Hg or Tl can be too wide as well as too narrow.", "With spin–orbit coupling a gap in r²SCAN+rVV10 is usually too narrow, so it needn't be nearer the real one than the gap without.", "Its values with spin–orbit coupling are our DFT code's without it, plus the changes that VASP finds in r²SCAN, since our DFT code can't add it with our PAW files that hold 4f electrons in the core."], "values": {"formation_energy_eV_per_atom": -1.245, "energy_above_hull_meV_per_atom": 3, "band_gap_eV": 0.75, "gap_is_direct": false, "least_direct_gap_eV": 1.45, "density_g_per_cm3": 6.74, "volume_Å3_per_atom": 34.87, "magnetic_order_without_4f_moments": "none", "formation_energy_with_spin_orbit_eV_per_atom": -1.208, "band_gap_with_spin_orbit_eV": 0.64, "least_direct_gap_with_spin_orbit_eV": 1.25, "dimensions_of_bonding": 3, "is_polar": false, "nearest_neighbours_Å": {"Y–Te": 3.09, "Pr–Te": 3.18, "Tl–Te": 3.39}, "neighbours": {"Tl1": "6 Te (2 at 3.39 and 4 at 3.46 Å) [TlTe₆ octahedron, angles 80 to 100°]", "Tl2": "6 Te (2 at 3.41, 2 at 3.45 and 2 at 3.46 Å) [TlTe₆ octahedron, angles 80 to 101°]", "Pr": "6 Te (2 at 3.18 and 4 at 3.19 Å) [PrTe₆ octahedron]", "Y": "6 Te (2 at 3.09 and 4 at 3.10 Å) [YTe₆ octahedron]", "Te1": "2 Y at 3.09 Å, 1 Pr at 3.18 Å and 3 Tl (1 at 3.39 and 2 at 3.45 Å)", "Te2": "2 Y at 3.10 Å, 1 Pr at 3.19 Å and 3 Tl (1 at 3.41 and 2 at 3.46 Å)"}, "lowest_mixture_of_other_formulas": [{"formula": "TlYTe2", "space_group": "R-3m", "share_of_atoms": 0.667, "formation_energy_eV_per_atom": -1.244, "structure_is_from": "the Materials Project"}, {"formula": "TlPrTe2", "space_group": "R-3m", "share_of_atoms": 0.333, "formation_energy_eV_per_atom": -1.254, "structure_is_from": "the Materials Project"}], "energy_above_that_mixture_meV_per_atom": 3}, "structure": {"cell": {"a": 7.734, "b": 13.391, "c": 8.481, "beta": 107.69}, "sites": [["Tl", "2a", 0, 0, 0], ["Tl", "4g", 0, 0.3367, 0], ["Pr", "2d", 0, 0.5, 0.5], ["Y", "4h", 0, 0.1672, 0.5], ["Te", "4i", 0.2295, 0, 0.7169], ["Te", "8j", 0.2446, 0.3288, 0.7199]], "relaxed_in": "r²SCAN+rVV10", "before_relaxation": {"source": "a calculated one from the Alexandria database", "space_group": "C2/m", "cell": {"a": 7.804, "b": 13.511, "c": 8.582, "beta": 107.67}, "sites": [["Tl", "2a", 0, 0, 0], ["Tl", "4g", 0, 0.3362, 0], ["Pr", "2d", 0, 0.5, 0.5], ["Y", "4h", 0, 0.1671, 0.5], ["Te", "4i", 0.2292, 0, 0.7148], ["Te", "8j", 0.2437, 0.3289, 0.7173]]}}, "notes_on_the_results": {"notes": ["Through its 6 Te, each Tl shares edges with 6 Tl, 2 Pr and 4 Y, and corners with 2 Pr and 4 Y. Through its 6 Te, Pr shares edges with 6 Tl and 6 Y, and corners with 6 Tl. Through its 6 Te, Y shares edges with 6 Tl, 3 Pr and 3 Y, and corners with 6 Tl.", "The formation energy is relative to hcp Tl, double hcp Pr, hcp Y (ferromagnetic in r²SCAN+rVV10, unlike the real metal; the moments lower that metal by about 40 meV per Y atom) and trigonal Te.", "No moments survive from a start with parallel spins.", "The band gap is indirect, from the zone-boundary point k = (0, 0, 0.5) to the zone-boundary point k = (0.5, 0.5, −0.5). The least direct gap lies at the zone-boundary point k = (0, 0, 0.5). Here k is in the reciprocal axes of the conventional cell.", "In VASP's r²SCAN, the gap with spin–orbit coupling is 0.68 eV, against 0.79 eV without it. Its band edges weren't searched for again with spin–orbit coupling, so its gap with that may be too wide."], "on_the_method": {"known_error": "On compounds with a large volume per atom in our tests, it missed measured formation enthalpies by 0.06 eV per atom and volumes by 1.7% on average. Its competing phases and elements may have used any of our builds. Put on one zero, their energies agreed within 0.13 meV per atom in nine of ten, but about one magnetic run in fifty ended in another state."}}, "run_times": {"relaxation_and_ground_state": ["The learned potential PET-OMat, first guess at the structure, which DFT may not use (12 atoms): 8 s on 4 vCPUs (Intel Xeon).", "Our DFT code, r²SCAN+rVV10 single point (12 atoms, 3×3×3 k-mesh, spin-polarised): 28 s on 4 vCPUs (Intel Xeon).", "Our DFT code, r²SCAN+rVV10 relaxation, 2 runs (12 atoms): 14 s (3×3×3 k-mesh, 6 steps) and 14 s (100 k-points, 2 steps) on 16 vCPUs (Intel Xeon).", "Our DFT code, r²SCAN+rVV10 single point with band energies, 2 runs (12 atoms, 63 k-points): 18 s (bands at 119 k-points) and 19 s (bands at 55 k-points) on 16 vCPUs (Intel Xeon)."]}}